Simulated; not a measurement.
{"formula": "NaTbP2S6", "space_group": "P-1", "property": "lattice thermal conductivity", "of": {"temperature_K": 600}, "method": {"name": "the phonons' Boltzmann equation with three-phonon, four-phonon and isotope scattering, and wave-like tunnelling between branches, on forces from r²SCAN", "program": "Our DFT code, phono3py 4.13 and FourPhonon 1.3, with our own scripts for the force constants", "known_error": "In our tests near 300 K, some in PBEsol, crystals that were too anharmonic for this method or had imaginary modes came out at 0.3 to 4 times the measured value."}, "notes": ["The crystal is taken as perfectly ordered, and any mixing of its elements on one kind of site, as in a solid solution, would usually lower the conductivity, and greatly if their masses differ widely.", "An element's sites are numbered in the order in which the structure lists them.", "Wavevectors q are in the reciprocal axes of the conventional cell.", "Our tests of these vibrations against measurement had no crystal with a partly filled 4f shell in the core.", "The remaining notes are on the crystal's structure and ground state.", "Tb is calculated as trivalent, with its 4f electrons held in the core, so their moment and levels are left out. Its PAW file is pslibrary's, regenerated with an added f projector that was set by agreement with VASP.", "The gap in r²SCAN is usually too narrow, but the 4f levels that are left out, above all Pr's and Tb's, can really lie inside a wide gap, and make the real one narrower still."], "caution": "Some of these results are doubtful; see the notes after them.", "structure": {"cell": {"a": 6.945, "b": 7.171, "c": 9.165, "alpha": 87.12, "beta": 87.93, "gamma": 87.78}, "sites": [["Na", "2i", 0.0302, 0.1015, 0.223], ["Tb", "2i", 0.4789, 0.6186, 0.2484], ["P", "2i", 0.1474, 0.5393, 0.5289], ["P", "2i", 0.4344, 0.8925, 0.9356], ["S", "2i", 0.1456, 0.5346, 0.7497], ["S", "2i", 0.1957, 0.7889, 0.4285], ["S", "2i", 0.2068, 0.8008, 0.0599], ["S", "2i", 0.3327, 0.3368, 0.4525], ["S", "2i", 0.3574, 0.3168, 0.0618], ["S", "2i", 0.3724, 0.0181, 0.7412]], "relaxed_in": "r²SCAN", "starting_structure": "a calculated one from the Open Quantum Materials Database"}, "values": {"conductivity_W_per_m_K": null}, "ground_state": {"method": "r²SCAN", "program": "our DFT code", "energy_above_hull_meV_per_atom": 0, "magnetic_order_without_4f_moments": "none"}, "notes_on_the_results": {"notes": ["The conductivity isn't settled, since at 600 K the calculated widths of its phonons are on average 10.9% of their frequencies, and we trust this perturbation theory only up to 8%. Without four-phonon scattering, whose calculated rates are unsure once they are so high, the mean width would be 6.2%. The fitted force constants give no imaginary phonon.", "The solution itself came to 0.52 W/(m K), as a mean over directions. That and the figures below may be far off, and count as no values. In our tests, crystals that were too anharmonic mostly came out at 0.4 to 0.9 times their measured conductivities, but CuI at 4 times. The force constants were fitted to the forces in 142 randomly displaced supercells, with Born charges found by perturbation theory in our DFT code with r²SCAN.", "By direction, the solution came to 0.49 W/(m K) along a, 0.50 along b and 0.56 along c, and its principal values are 0.45, 0.49 and 0.61. The lowest lies 34° from b.", "The heat capacity is 1.74 MJ/(m³ K). In displacements as large as classical thermal motion's, the cubic forces are 24% of the harmonic ones. The strongest bonds set that figure, which says little of a loosely held atom. Over all the modes, most of which carry little heat, the phonons' widths are on average 10.9% of their frequencies, and would be 6.2% without four-phonon scattering. Four-phonon collisions make 26% of the scattering of those that carry the heat.", "Half of the heat is carried by phonons below 32 cm⁻¹, and nine tenths below 158, in a spectrum that reaches 639 and whose widest gap runs from 459 to 543. Half is carried by free paths of over 7.7 nm, in modes that hold 0.44% of the heat capacity. Half is carried by phonons that are faster than 2.2 km/s, and half by those that live longer than 3.3 ps. These medians follow whichever modes still carry the heat, so more scattering can raise them.", "By frequency, in steps of 50 cm⁻¹ from zero, the shares of the heat are 78, 8, 3, 2, 1, 2, 0, 0, 0 and 0%, with 5% above 500. By branch, counted from the lowest at each wavevector, the first 6 carry 26, 28, 26, 2, 1 and 1%, and the other 54 together 17%.", "These are the 8 modes with the largest shares of the heat on this mesh of 343 wavevectors, each with its number of equivalent wavevectors, its frequency, speed and lifetime, and their joint share: branch 3 at q = (0, 0, 1/7), ×2, 23 cm⁻¹, 4.5 km/s, 6.8 ps, 3.6%; branch 3 at q = (1/7, 0, 0), ×2, 27 cm⁻¹, 3.6 km/s, 6.4 ps, 3.2%; branch 3 at q = (0, 1/7, 0), ×2, 27 cm⁻¹, 4.0 km/s, 5.0 ps, 3.0%; branch 2 at q = (0, 0, 1/7), ×2, 14 cm⁻¹, 2.6 km/s, 14 ps, 2.6%; branch 1 at q = (1/7, 0, 0), ×2, 13 cm⁻¹, 1.9 km/s, 16 ps, 2.2%; branch 1 at q = (0, 0, 1/7), ×2, 11 cm⁻¹, 2.2 km/s, 16 ps, 2.0%; branch 2 at q = (0, 1/7, 0), ×2, 18 cm⁻¹, 2.6 km/s, 7.2 ps, 1.8%; branch 2 at q = (1/7, 1/7, 0), ×2, 23 cm⁻¹, 2.3 km/s, 10 ps, 1.7%. The modes nearest Γ also stand for the longer waves that the mesh misses, so their shares, and those of the lowest frequencies, depend on the mesh. The four-phonon rates are sampled at random, so the lifetime and share of a mode that is scattered mostly that way can be far off.", "It would be 25% higher without four-phonon scattering, the same with one isotope of each element, and the same by relaxation times. Tunnelling between modes gives 45% of it, or 0.23 W/(m K), which is left out of the shares of the heat above. Our own correction for the longest sound waves, which phono3py's mesh samples poorly, gives 10% of the conductivity. In grains of 100 nm, whose walls scatter every phonon, it is 0.49 W/(m K), or 94% as much. That includes 0.23 W/(m K) of tunnelling, which was calculated again with the walls' scattering added to the modes' widths. Of the heat in those grains, tunnelling aside, half is carried below 34 cm⁻¹ and nine tenths below 174, and the lowest three branches carry 77%. With tunnelling, the conductivity within such a grain is 0.46 W/(m K) along a, 0.47 along b and 0.53 along c. Tunnelling isn't calculated again for the mean values without four-phonon scattering and with one isotope of each element, but is held at 0.23 W/(m K).", "By the fitted force constants, the lowest optical mode at Γ is 60 cm⁻¹, moving the atoms mostly along c, with 77% of its kinetic energy on Na, 11% on S and 10% on Tb; and the lowest mode of the waves that double the cell, at q = (0, 1/2, 1/2), is 35 cm⁻¹, moving the atoms mostly along a, with 45% of its kinetic energy on S (12% on S4), 33% on Tb and 15% on P. Under 40 cm⁻¹ the fit can be off by tens of cm⁻¹, and can hide a weak instability. A mode can be low because its atoms are heavy, so these shares needn't show which atom is held most loosely.", "At 600 K its phonons are strongly damped. Heat then also shifts their frequencies, which is left out, and can change the value by a third or more. The 4f levels of Tb, which scatter phonons and hold heat in a real crystal, are left out.", "A separate calculation of its harmonic spectrum, by frozen waves, found no imaginary mode at its own wavevectors."]}, "run_times": {"this_property": ["Drawing of randomly displaced supercells: 3 s on 4 vCPUs (AMD EPYC).", "Our DFT code, r²SCAN single point, 146 runs: from 8 s (80 atoms, 4 k-points) to 48 s (100 atoms, 2×2×2 k-mesh) on 16 vCPUs (AMD EPYC), summing to 47 min.", "Our DFT code, r²SCAN DFPT permittivity and Born charges with their ground state (20 atoms, 36 k-points, 144-point k-mesh for the field's response in a reduced basis): 5.1 min on 16 vCPUs (AMD EPYC).", "phono3py and FourPhonon, phonon Boltzmann transport with three-phonon scattering and randomly sampled four-phonon processes, after a fit of force constants to given forces (20 atoms, 343 three-phonon q-points): 13 min on 16 vCPUs (AMD EPYC).", "Together these used 17 vCPU-hours."]}}